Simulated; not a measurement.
{"formula": "VO2F", "space_group": "P2_12_12_1", "property": "orbital make-up of the electronic states", "method": {"name": "r²SCAN, with Löwdin's projections of the states", "program": "our DFT code", "known_error": "In our tests on 61 crystals, our DFT code and VASP agreed within 0.05 eV on a centre and 1 point on a share nine times in ten, but another choice of orbitals often changes a share by 10 to 60% of itself, and typically moves a centre by 0.1 eV, or by 0.3 for an early metal's d and 0.7 for a metal's p."}, "notes": ["Our DFT code projects the states on free atoms' orbitals, made orthogonal by Löwdin's method, and our own script averages over energy, so counts and shares are approximate.", "A shell's centre is the mean energy of the middle 80% of its filled states, over all its element's atoms, and its marks are the means around their 10% and 90% points. Its count includes its share of the bonds, so a formally empty shell has one too.", "What a shell has below the lowest energy that is counted, as in the 2s bands of N, O and F, is left out, so its count can be short.", "Energies are from the valence-band top, and states are counted down to −12 eV. A shell may have gaps between its marks, so its centre is a mean and needn't be a level. Weight in a distant band can pull a mark far out, and the centre too.", "The shares of the highest filled and the lowest empty state are means over any states that are degenerate with them. Those within 0.3 eV can differ, since a flatter band nearby can outweigh that state.", "The rest of the states lies in shells that aren't named, such as most elements' outer s, or in no orbital, as between the atoms. Most metals' empty p shells aren't projected on, so their neighbours' counts and shares take in part of that weight.", "The remaining notes are on the crystal's structure and ground state.", "In our tests on thirteen oxides of pentavalent V, the gap in r²SCAN was from 13% narrower than the measured one to 30% wider, and more often wider."], "values": {"filled_shells": {"V 3d": {"electrons_per_atom": 2.8, "centre_eV": -3.36, "lower_mark_eV": -4.5, "upper_mark_eV": -1.1}, "O 2p": {"electrons_per_atom": 4.7, "centre_eV": -2.2, "lower_mark_eV": -4.3, "upper_mark_eV": -0.4}, "F 2p": {"electrons_per_atom": 5.5, "centre_eV": -2.54, "lower_mark_eV": -3.9, "upper_mark_eV": -0.9}}, "shares_within_0.3_eV_of_the_valence_band_top_percent": {"O 2p": 85, "F 2p": 8, "V 3d": 6, "the rest": 1}, "shares_within_0.3_eV_of_the_conduction_band_bottom_percent": {"V 3d": 81, "O 2p": 10, "F 2p": 8, "the rest": 1}, "shares_of_the_highest_filled_state_percent": {"O 2p": 90, "V 3d": 5, "F 2p": 4, "the rest": 1}, "shares_of_the_lowest_empty_state_percent": {"V 3d": 83, "O 2p": 8, "F 2p": 8, "the rest": 1}}, "structure": {"cell": {"a": 4.906, "b": 5.057, "c": 8.675}, "sites": [["V", "4a", 0.12, 0.1324, 0.127], ["O", "4a", 0.0948, 0.6506, 0.5168], ["O", "4a", 0.0706, 0.3815, 0.2516], ["F", "4a", 0.1165, 0.1058, 0.6196]], "relaxed_in": "r²SCAN", "starting_structure": "a calculated one from the Materials Project"}, "ground_state": {"method": "r²SCAN", "program": "our DFT code", "energy_above_hull_meV_per_atom": 48, "magnetic_order": "none"}, "notes_on_the_results": {"notes": ["The remaining notes are on the crystal's structure and ground state.", "Another structure of this formula, one from the Materials Project in space group Cc, lies 44 meV per atom below the crystal."]}, "run_times": {"this_property": ["Our DFT code, r²SCAN single point with density of states (16 atoms, 75 k-points, 924-point k-mesh for the density of states): 24 s on 16 vCPUs (AMD EPYC)."]}}